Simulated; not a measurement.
{"series": "β-Hydride elimination from NHEt in MMe3(NHEt), in the gas", "what_changes": "the central atom, M", "about": "These values are gathered from the members' own records, and the series may have further members that aren't given here. A pair of members is compared in the methods that have both. The methods disagree on it if two put it in opposite orders, each by more than any stated margin, and it's otherwise too close to tell if one is within that margin. Signs are counted likewise. A percentage is null where the mean size is within the margin. Agreement between methods doesn't show that they're right.", "quantities": [{"quantity": "the reaction's enthalpy at 298 K, in kJ/mol", "methods_and_checks": ["Single points, in Gaussian bases, on PBE0-D3(BJ) structures, with shared vibrational and spin–orbit terms. CCSD(T) is in a triple-zeta basis, with MP2's correction to quadruple zeta. A member may never have been made. The check that follows covers only the members that are marked as within it. On 16 measured enthalpies of reductive elimination (of H2, CH4, SiH4 or a halogen, mostly from groups 13 and 14), ωB97M-V is off by a mean of 11 kJ/mol (3.7%), and passes the marks that were set beforehand."], "members": [{"member": "SiMe3(NHEt)", "ωB97M-V": 145.6, "PBE0-D3(BJ)": 151.9, "r²SCAN-D4": 145.2, "ωB97M(2)": 144.4, "CCSD(T)": 142.5}, {"member": "GeMe3(NHEt)", "ωB97M-V": 97.4, "PBE0-D3(BJ)": 105.1, "r²SCAN-D4": 98.0, "ωB97M(2)": 99.7, "CCSD(T)": 98.1}, {"member": "SnMe3(NHEt)", "ωB97M-V": 84.5, "PBE0-D3(BJ)": 92.6, "r²SCAN-D4": 86.7, "ωB97M(2)": 87.2, "CCSD(T)": 86.5}], "agreement": {"margin": 4.0, "all methods": {"on_each_member's_sign": {"agree": 3, "disagree": 0}, "on_each_pair's_order": {"agree": 3, "disagree": 0}}, "PBE0-D3(BJ) against ωB97M-V": {"on_each_member's_sign": {"agree": 3, "disagree": 0}, "on_each_pair's_order": {"agree": 3, "disagree": 0}, "mean_difference": 7.37, "mean_absolute_difference_as_percent_of_the_mean_size": 6.7, "mean_absolute_difference_in_changes_between_members_as_percent_of_their_mean_size": 2.9}, "r²SCAN-D4 against ωB97M-V": {"on_each_member's_sign": {"agree": 3, "disagree": 0}, "on_each_pair's_order": {"agree": 3, "disagree": 0}, "mean_difference": 0.8, "mean_absolute_difference_as_percent_of_the_mean_size": 1.0, "mean_absolute_difference_in_changes_between_members_as_percent_of_their_mean_size": 4.3}, "ωB97M(2) against ωB97M-V": {"on_each_member's_sign": {"agree": 3, "disagree": 0}, "on_each_pair's_order": {"agree": 3, "disagree": 0}, "mean_difference": 1.27, "mean_absolute_difference_as_percent_of_the_mean_size": 1.9, "mean_absolute_difference_in_changes_between_members_as_percent_of_their_mean_size": 6.4}, "CCSD(T) against ωB97M-V": {"on_each_member's_sign": {"agree": 3, "disagree": 0}, "on_each_pair's_order": {"agree": 3, "disagree": 0}, "mean_difference": -0.133, "mean_absolute_difference_as_percent_of_the_mean_size": 1.8, "mean_absolute_difference_in_changes_between_members_as_percent_of_their_mean_size": 8.3}}}, {"quantity": "the saddle point's enthalpy over the separate reactants at 298 K, in kJ/mol", "methods_and_checks": ["Single points, in Gaussian bases, on PBE0-D3(BJ) structures, with shared vibrational and spin–orbit terms. CCSD(T) is in a triple-zeta basis, with MP2's correction to quadruple zeta. A member may never have been made. The check that follows covers only the members that are marked as within it. A check on 9 measured activation energies (of β-hydride elimination from alkyls of B, Al and Ga, and of the decay of SiH4, Si2H6 and GeH4) missed its marks, as only 5 gave a saddle in PBE0. With ωB97M-V added for such saddles, 9 of the same cases give one, and ωB97M-V is off by a mean of 10 kJ/mol (6.3%), and most on Si2H6, whose saddle lies under its products. Its changes between like molecules are 83% off, and too few are clear for a verdict."], "members": [{"member": "SiMe3(NHEt)", "ωB97M-V": 326.3, "PBE0-D3(BJ)": 317.6, "r²SCAN-D4": 310.0, "ωB97M(2)": 330.1, "CCSD(T)": 330.0}, {"member": "GeMe3(NHEt)", "ωB97M-V": 302.0, "PBE0-D3(BJ)": 293.0, "r²SCAN-D4": 283.2, "ωB97M(2)": 307.4, "CCSD(T)": 308.0}, {"member": "SnMe3(NHEt)", "ωB97M-V": 241.8, "PBE0-D3(BJ)": 233.3, "r²SCAN-D4": 219.3, "ωB97M(2)": 245.6, "CCSD(T)": 244.8}], "agreement": {"margin": 4.0, "all methods": {"on_each_member's_sign": {"agree": 3, "disagree": 0}, "on_each_pair's_order": {"agree": 3, "disagree": 0}}, "PBE0-D3(BJ) against ωB97M-V": {"on_each_member's_sign": {"agree": 3, "disagree": 0}, "on_each_pair's_order": {"agree": 3, "disagree": 0}, "mean_difference": -8.73, "mean_absolute_difference_as_percent_of_the_mean_size": 3.0, "mean_absolute_difference_in_changes_between_members_as_percent_of_their_mean_size": 0.6}, "r²SCAN-D4 against ωB97M-V": {"on_each_member's_sign": {"agree": 3, "disagree": 0}, "on_each_pair's_order": {"agree": 3, "disagree": 0}, "mean_difference": -19.2, "mean_absolute_difference_as_percent_of_the_mean_size": 6.6, "mean_absolute_difference_in_changes_between_members_as_percent_of_their_mean_size": 7.3}, "ωB97M(2) against ωB97M-V": {"on_each_member's_sign": {"agree": 3, "disagree": 0}, "on_each_pair's_order": {"agree": 3, "disagree": 0}, "mean_difference": 4.33, "mean_absolute_difference_as_percent_of_the_mean_size": 1.5, "mean_absolute_difference_in_changes_between_members_as_percent_of_their_mean_size": 1.9}, "CCSD(T) against ωB97M-V": {"on_each_member's_sign": {"agree": 3, "disagree": 0}, "on_each_pair's_order": {"agree": 3, "disagree": 0}, "mean_difference": 4.23, "mean_absolute_difference_as_percent_of_the_mean_size": 1.5, "mean_absolute_difference_in_changes_between_members_as_percent_of_their_mean_size": 3.6}}}]}